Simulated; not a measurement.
{"material": "amorphous SiO₂/largely crystalline HfO₂ with an oxide layer of 75% Nb and 25% Th", "family": "dipole layers between amorphous silica and largely crystalline hafnia", "design": {"dopant": "Nb", "codopant": "Th", "share": 25}, "added_cations_1e14_per_cm2": {"Nb": 5.44, "Th": 1.81}, "method": "Learned potentials made this structure. NEP89 quenched the two films, and PET-MAD relaxed them, and then, with every mass set to 25 u, melted the middle of the stack at 5000 K, held it at 3200 K for 4.5 ps, cooled it to 1400 K in 9 ps and then to 100 K, and relaxed it. r²SCAN at 500 eV (PAW, Γ point, dipole correction) then relaxed it for up to 12 steps, towards 0.12 eV/Å. Atoms tagged 0 stayed where the potentials put them, and those tagged 2 moved as one body. The undoped stacks' and crystalline oxides' values were calculated beforehand in the DFT code, with the same PAW files. A threshold shift is the vacuum step of a blank, which is the same stack with a layer of HfO₂, less this stack's.", "check_against_measurements": "This method missed its check: for six elements, differences between mean shifts were 0.32 V off, where 0.25 was allowed and predicting no change gives 0.44. That supports a large change's direction, and not its size. The other quantities are unchecked. No measured shift was compared for Nb. No measured shift was compared for Th.", "limits": "There is no silicon channel, gate metal or fixed charge, and the layer was put at the interface by hand. The potentials have no explicit long-range electrostatics. PET-MAD's energies favour large dipoles more than r²SCAN's do, so it probably exaggerates differences between layers. The slab's free faces can set its gap. The melt's height is fixed by an assumed volume for each oxide, which the added thickness mostly repeats.", "note": "This is one small glass. Its step scatters from glass to glass by 0.6 to 1.2 V, depending on the layer, so only the mean of many is a prediction. A state's shares are as the DFT code divides it among the atoms, and another division would give other shares.", "zero_of_the_shifts": "The blank only adds HfO₂ to HfO₂, which should shift nothing, yet its vacuum step lies 0.26 ± 0.05 V from that of the stack with no layer, for an unknown cause. So the zero of these shifts is unsure by about that much, and those from the blank were mostly more negative than the measured ones. This layer's mean shift is negative from the blank and positive from the stack with no layer, so the calculation doesn't show which way it moves a threshold.", "threshold_shift_of_all_cells_V": {"mean": -0.131, "standard_error": 0.058, "cells": 126, "mean_from_the_stack_with_no_layer": 0.15}, "r2SCAN": {"vacuum_step_hafnia_less_silica_eV": -1.344, "slab_gap_eV": 3.313, "highest_filled_state_shares": {"O": 0.95, "Si": 0.0, "Hf": 0.02, "Th": 0.01, "Nb": 0.02}, "lowest_empty_state_shares": {"O": 0.31, "Si": 0.0, "Hf": 0.05, "Th": 0.0, "Nb": 0.63}, "threshold_shift_V": -0.351, "largest_force_left_eV_per_angstrom": 0.291, "dopants": {"Nb": {"effective_coordination_number": 4.63, "oxygen_bond_angstrom": 1.915, "share_of_its_oxygens_on_Si": 0.17, "share_of_its_oxygens_on_Hf": 0.5}, "Th": {"effective_coordination_number": 5.59, "oxygen_bond_angstrom": 2.318, "share_of_its_oxygens_on_Si": 0.33, "share_of_its_oxygens_on_Hf": 0.42}}, "Si_O_Si_bridges": 44, "oxygens_on_one_Si": 8, "O_O_bonds": 0}, "structure_from_the_learned_potentials": {"cell_angstrom": [10.5, 10.5, 30.0], "elements": "O O O O O Si Si O O O O O O O Si O O Si O O O Si Si Si Si O O Si O O O Si O Si O O O O O O O Si O O O Si O Si O O Si Si O O Si O Si O O Si Si O O O Si O Si O O Si O Si O O O O Hf Hf O Hf Hf O O O O O O O O Hf O O Hf Hf O Hf O Hf Hf O O O Hf O Hf Hf O Hf O Hf O O O O Hf O Hf Hf O Hf O Hf O Hf O O O O O O O O O O O O O O O Hf Hf Hf O O O O Th O Nb O O O Nb O O Th O Nb O Nb O Nb Nb O O O O O O O O", "tags": "000100001100000111100001011101001111100100100110101111101101001110011110211212212211111222212122211111211222112122121222111211122212112221212112111111111111111111111111111", "positions_angstrom": [[8.595, 2.858, 5.301], [7.49, 2.323, 7.612], [4.572, 2.184, 7.896], [2.5, 4.166, 15.256], [8.938, 7.068, 8.553], [7.246, 3.088, 6.203], [4.482, 1.883, 6.307], [7.182, 4.684, 6.485], [7.401, 3.455, 11.671], [4.769, 10.095, 10.005], [0.291, 10.341, 7.966], [3.583, 8.041, 5.85], [9.866, 8.601, 6.26], [5.073, 6.066, 6.414], [10.054, 2.414, 5.904], [9.997, 4.297, 11.492], [1.671, 4.862, 12.674], [3.962, 2.518, 9.356], [2.858, 1.292, 9.467], [5.875, 2.416, 5.623], [7.478, 7.368, 6.451], [3.532, 6.531, 6.454], [8.811, 2.454, 8.534], [3.647, 7.161, 13.533], [6.568, 6.095, 6.988], [8.69, 3.805, 9.355], [2.255, 9.512, 10.598], [3.842, 1.291, 13.37], [2.935, 6.519, 7.974], [3.561, 4.115, 9.675], [10.207, 0.818, 5.566], [3.209, 9.513, 6.437], [3.793, 2.833, 12.926], [10.071, 8.092, 12.937], [0.672, 9.237, 12.724], [2.487, 0.558, 12.824], [9.069, 1.178, 9.445], [2.65, 5.409, 5.64], [6.499, 6.269, 8.609], [5.195, 2.125, 10.433], [4.184, 0.282, 6.062], [2.167, 3.931, 6.181], [1.354, 5.663, 10.081], [8.343, 9.506, 8.078], [10.048, 2.59, 7.514], [7.675, 6.818, 9.585], [5.056, 0.555, 12.536], [9.527, 10.202, 8.976], [7.979, 5.804, 10.777], [0.786, 3.398, 5.478], [1.656, 5.14, 14.283], [2.159, 9.596, 12.242], [9.52, 9.422, 10.377], [4.181, 6.092, 12.491], [0.64, 5.422, 11.566], [2.064, 4.099, 7.815], [3.224, 10.17, 9.473], [3.236, 8.556, 12.854], [1.741, 9.798, 5.842], [8.499, 4.265, 10.889], [8.673, 8.107, 7.284], [3.147, 9.31, 8.04], [0.001, 6.845, 11.974], [4.724, 1.012, 19.076], [8.068, 9.251, 11.15], [3.262, 2.797, 5.776], [2.335, 5.307, 8.886], [7.196, 8.16, 10.331], [7.132, 0.084, 11.125], [5.582, 0.579, 11.024], [8.58, 8.671, 12.574], [0.245, 10.005, 6.376], [3.846, 2.707, 24.632], [4.668, 4.442, 18.862], [7.811, 7.407, 15.626], [1.404, 2.706, 24.692], [0.908, 2.776, 19.158], [2.554, 4.455, 24.267], [9.054, 7.955, 22.678], [8.69, 0.956, 20.612], [10.465, 6.205, 23.168], [9.094, 9.71, 24.628], [2.392, 2.731, 20.747], [2.737, 9.997, 16.896], [4.742, 7.477, 14.77], [4.891, 9.739, 20.98], [6.284, 2.875, 14.087], [9.094, 2.71, 24.631], [6.652, 2.708, 24.685], [2.552, 0.955, 24.266], [6.333, 0.958, 22.867], [2.808, 6.032, 17.229], [7.8, 4.457, 24.259], [3.451, 4.468, 20.527], [1.404, 9.704, 24.691], [10.467, 2.707, 23.162], [9.056, 0.964, 22.674], [4.095, 0.917, 16.896], [3.429, 0.976, 20.621], [10.205, 9.685, 21.122], [10.049, 4.485, 19.09], [5.682, 6.644, 17.239], [2.553, 7.954, 24.268], [2.048, 8.12, 18.96], [0.757, 6.201, 19.195], [5.215, 6.208, 23.158], [6.329, 4.458, 22.868], [7.8, 7.956, 24.26], [7.241, 8.001, 19.045], [6.092, 2.738, 19.238], [3.806, 0.958, 22.68], [10.118, 8.104, 19.185], [6.653, 6.208, 24.684], [3.846, 9.71, 24.638], [8.669, 7.967, 20.569], [3.804, 7.961, 22.681], [3.441, 7.917, 20.639], [7.803, 0.958, 24.258], [1.082, 0.956, 22.876], [10.468, 9.705, 23.161], [10.151, 6.225, 20.963], [8.694, 4.459, 20.529], [2.308, 9.648, 20.962], [5.216, 2.707, 23.159], [2.346, 6.636, 14.408], [7.619, 6.204, 20.74], [10.167, 2.602, 20.879], [1.08, 4.458, 22.881], [1.406, 6.205, 24.699], [3.849, 6.208, 24.635], [1.848, 0.811, 19.217], [6.654, 9.708, 24.686], [9.907, 0.427, 19.095], [2.322, 6.224, 20.677], [9.051, 4.463, 22.676], [3.802, 4.461, 22.678], [9.094, 6.207, 24.639], [7.884, 4.915, 15.913], [1.081, 7.952, 22.879], [6.091, 9.707, 19.223], [5.215, 9.708, 23.162], [6.127, 6.237, 19.217], [4.696, 8.01, 19.11], [6.331, 7.958, 22.869], [8.139, 1.956, 15.927], [5.763, 2.431, 17.139], [3.726, 8.105, 16.951], [7.209, 4.462, 18.971], [6.813, 3.244, 15.725], [7.59, 2.67, 20.702], [10.366, 6.444, 17.224], [9.638, 10.048, 16.505], [3.501, 4.343, 16.897], [0.019, 2.257, 17.423], [2.997, 2.605, 17.449], [5.366, 4.18, 12.289], [10.075, 7.598, 14.471], [6.316, 6.37, 15.369], [7.607, 9.765, 20.778], [9.454, 6.279, 15.698], [0.103, 5.058, 14.769], [9.138, 0.994, 17.276], [0.897, 9.634, 19.58], [2.005, 4.468, 18.95], [4.095, 1.091, 14.946], [5.127, 4.604, 15.893], [7.438, 0.97, 18.754], [4.891, 6.182, 20.944], [5.386, 9.801, 17.271], [6.51, 5.617, 13.712], [4.916, 2.766, 20.968]]}, "structure_after_r2SCAN": {"cell_angstrom": [10.5, 10.5, 30.0], "elements": "O O O O O Si Si O O O O O O O Si O O Si O O O Si Si Si Si O O Si O O O Si O Si O O O O O O O Si O O O Si O Si O O Si Si O O Si O Si O O Si Si O O O Si O Si O O Si O Si O O O O Hf Hf O Hf Hf O O O O O O O O Hf O O Hf Hf O Hf O Hf Hf O O O Hf O Hf Hf O Hf O Hf O O O O Hf O Hf Hf O Hf O Hf O Hf O O O O O O O O O O O O O O O Hf Hf Hf O O O O Th O Nb O O O Nb O O Th O Nb O Nb O Nb Nb O O O O O O O O", "tags": "000100001100000111100001011101001111100100100110101111101101001110011110211212212211111222212122211111211222112122121222111211122212112221212112111111111111111111111111111", "positions_angstrom": [[8.595, 2.858, 5.301], [7.49, 2.323, 7.612], [4.572, 2.184, 7.896], [2.531, 4.106, 15.084], [8.938, 7.068, 8.553], [7.246, 3.088, 6.203], [4.482, 1.883, 6.307], [7.182, 4.684, 6.485], [7.406, 3.444, 11.608], [4.723, 10.105, 10.029], [0.291, 10.341, 7.966], [3.583, 8.041, 5.85], [9.866, 8.601, 6.26], [5.073, 6.066, 6.414], [10.054, 2.414, 5.904], [9.993, 4.351, 11.5], [1.689, 4.955, 12.612], [3.948, 2.532, 9.348], [2.836, 1.312, 9.442], [5.875, 2.416, 5.623], [7.478, 7.368, 6.451], [3.532, 6.531, 6.454], [8.811, 2.454, 8.534], [3.622, 7.232, 13.478], [6.568, 6.095, 6.988], [8.725, 3.821, 9.337], [2.178, 9.547, 10.562], [3.796, 1.365, 13.305], [2.935, 6.519, 7.974], [3.55, 4.135, 9.66], [10.207, 0.818, 5.566], [3.209, 9.513, 6.437], [3.819, 2.901, 12.84], [10.032, 8.138, 12.93], [0.609, 9.315, 12.734], [2.45, 0.639, 12.724], [9.065, 1.177, 9.442], [2.65, 5.409, 5.64], [6.499, 6.269, 8.609], [5.177, 2.138, 10.418], [4.184, 0.282, 6.062], [2.167, 3.931, 6.181], [1.328, 5.692, 10.046], [8.343, 9.506, 8.078], [10.048, 2.59, 7.514], [7.672, 6.828, 9.581], [5.031, 0.59, 12.538], [9.527, 10.202, 8.976], [7.954, 5.803, 10.767], [0.786, 3.398, 5.478], [1.666, 5.154, 14.227], [2.083, 9.664, 12.2], [9.499, 9.427, 10.377], [4.187, 6.182, 12.442], [0.622, 5.493, 11.533], [2.064, 4.099, 7.815], [3.191, 10.187, 9.463], [3.148, 8.615, 12.824], [1.741, 9.798, 5.842], [8.514, 4.274, 10.868], [8.673, 8.107, 7.284], [3.147, 9.31, 8.04], [-0.014, 6.919, 11.934], [4.242, 1.005, 18.992], [8.04, 9.271, 11.142], [3.262, 2.797, 5.776], [2.335, 5.307, 8.886], [7.184, 8.166, 10.323], [7.098, 0.096, 11.108], [5.551, 0.601, 11.022], [8.535, 8.703, 12.574], [0.245, 10.005, 6.376], [3.363, 2.681, 24.579], [4.289, 4.442, 18.874], [7.783, 7.405, 15.699], [0.922, 2.68, 24.64], [0.503, 2.843, 19.104], [2.071, 4.43, 24.214], [8.571, 7.929, 22.625], [8.234, 0.932, 20.529], [9.982, 6.179, 23.115], [8.612, 9.685, 24.576], [1.951, 2.718, 20.674], [2.418, 9.941, 16.739], [4.694, 7.603, 14.712], [4.425, 9.709, 20.904], [6.344, 2.952, 13.997], [8.611, 2.684, 24.578], [6.17, 2.682, 24.632], [2.07, 0.93, 24.213], [5.851, 0.932, 22.814], [2.796, 5.835, 17.138], [7.317, 4.431, 24.207], [3.021, 4.481, 20.487], [0.921, 9.678, 24.638], [9.984, 2.681, 23.109], [8.574, 0.938, 22.622], [3.73, 0.871, 16.826], [2.962, 0.964, 20.553], [9.771, 9.697, 21.05], [9.618, 4.496, 19.033], [5.48, 6.623, 17.154], [2.07, 7.928, 24.215], [1.656, 8.104, 18.877], [0.343, 6.191, 19.234], [4.732, 6.182, 23.105], [5.847, 4.432, 22.816], [7.318, 7.931, 24.207], [6.827, 8.009, 19.018], [5.665, 2.712, 19.218], [3.323, 0.932, 22.628], [9.7, 8.041, 19.164], [6.171, 6.182, 24.631], [3.364, 9.684, 24.585], [8.225, 7.954, 20.53], [3.322, 7.936, 22.628], [3.036, 7.909, 20.565], [7.32, 0.932, 24.205], [0.599, 0.931, 22.824], [9.986, 9.679, 23.109], [9.684, 6.186, 20.953], [8.25, 4.433, 20.469], [1.858, 9.622, 20.903], [4.733, 2.681, 23.106], [2.361, 6.659, 14.408], [7.174, 6.182, 20.681], [9.72, 2.545, 20.771], [0.597, 4.432, 22.828], [0.923, 6.179, 24.646], [3.366, 6.182, 24.582], [1.345, 0.795, 19.156], [6.171, 9.682, 24.633], [9.359, 0.226, 18.936], [1.883, 6.255, 20.693], [8.568, 4.438, 22.623], [3.319, 4.436, 22.625], [8.612, 6.181, 24.587], [7.856, 4.864, 15.865], [0.599, 7.926, 22.826], [5.677, 9.705, 19.189], [4.732, 9.683, 23.11], [5.725, 6.216, 19.169], [4.288, 7.933, 19.011], [5.848, 7.933, 22.816], [7.526, 1.773, 16.14], [5.218, 2.708, 17.086], [3.409, 8.012, 16.838], [6.813, 4.427, 18.914], [6.621, 3.339, 15.686], [7.148, 2.665, 20.7], [10.298, 6.436, 17.171], [9.595, 10.169, 16.151], [3.502, 4.176, 16.754], [-0.365, 2.27, 17.371], [2.629, 2.613, 17.348], [5.414, 4.263, 12.27], [10.02, 7.587, 14.443], [6.234, 6.48, 15.32], [7.164, 9.741, 20.778], [9.395, 6.232, 15.645], [0.123, 5.067, 14.728], [8.908, 0.895, 17.132], [0.476, 9.587, 19.512], [1.579, 4.524, 18.991], [3.954, 1.18, 14.896], [5.092, 4.689, 15.612], [6.902, 0.962, 18.816], [4.45, 6.179, 20.908], [5.013, 9.773, 17.224], [6.552, 5.76, 13.669], [4.459, 2.718, 20.926]]}, "run_times": ["melt and quench of 2 cells with the learned potential PET-MAD, 64 runs (171 atoms): 2,318 to 5,538 s each on 4 vCPUs (AMD EPYC, Intel Xeon).", "r²SCAN relaxation, 128 runs (171 atoms): 137 to 704 s each on 16 vCPUs (AMD EPYC, Intel Xeon).", "HSE06 single point, 4 runs (171 atoms): 494 to 1,164 s each on 16 vCPUs (AMD EPYC, Intel Xeon)."]}